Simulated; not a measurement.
{"formula": "V4CP2", "space_group": "P-62m", "property": "electron–phonon coupling and superconductivity", "method": {"name": "An attempt at harmonic phonons and their coupling to the electrons by linear response in r²SCAN, without spin–orbit coupling, and then at the isotropic Eliashberg equations, with an assumed μ* of 0.13, the conventional value (arXiv:cond-mat/9604124), which we take at the phonons' root mean square energy", "program": "dft", "known_error": "In our tests on 39 superconductors it gave 0.3 to 5.5 times the measured transition temperature, and typically 1.3 times, on 20 its λ was typically 1.5 times the value inferred from experiment, and a few metals that hardly superconduct, or don't, got transitions of up to 12 K."}, "notes": ["The DFT code relaxed the crystal again in r²SCAN, where its volume is the same. Linear response gave its harmonic phonons and their coupling to the electrons, on a mesh that stands for a supercell 13 Å wide. The electrons' smearing of 0.4 eV, with which the phonons were calculated, can hide a weak charge-density wave. For the sums over the Fermi surface, the phonons and their coupling were interpolated onto a much denser mesh.", "In our test, V and two compounds of Ni got three to five times their measured transitions, and other crystals that are rich in V, Cr or Ni may too."], "caution": "Some of these results are doubtful; see the notes after them.", "structure": {"cell": {"a": 9.488, "c": 3.15}, "sites": [["V", "3f", 0.186, 0, 0], ["V", "3f", 0.4665, 0, 0], ["V", "6k", 0.2077, 0.7559, 0.5], ["C", "3g", 0.3304, 0, 0.5], ["P", "1b", 0, 0, 0.5], ["P", "2c", "1/3", "2/3", 0], ["P", "3f", 0.7175, 0, 0]], "relaxed_in": "r²SCAN", "starting_structure": "a calculated one from the Materials Project"}, "values": {"electron_phonon_coupling_lambda": null, "superconducting_temperature_K": null}, "ground_state": {"method": "r²SCAN", "program": "dft", "energy_above_hull_meV_per_atom": 0, "magnetic_order": "ferromagnetic", "kind_of_order_is_decided_in_this_method": false}, "notes_on_the_results": {"notes": ["No value is given. The ground state has moments, which a run in PBEsol didn't keep, and this calculation is of the crystal without them.", "The run's numbers follow all the same. They may be far off.", "Coupling: λ = 0.81, with 0.87 states per eV per atom at r²SCAN's Fermi level. The density of states is averaged over much less than 0.1 eV, and a mean over that range differs from it. The phonons that couple have a logarithmic mean of 28.1 meV and a root mean square of 36.1 meV, so λ⟨ω²⟩ = 1058 meV². That product goes inversely as the mass of the atoms that move, so it weighs light atoms most, and compares the strength of scattering only between crystals of like masses. The highest phonon is 83.7 meV.", "Phonons under 26.7 meV give half of λ. By wavevector, the 46% of the zone that couples most strongly gives half. The three lowest of the 63 branches give 16%. By the atoms that move, V gives 0.58, C gives 0.08 and P gives 0.16.", "Transition: the isotropic Eliashberg equations give 11.9 K with an assumed repulsion of μ* = 0.13 at the phonons' root mean square energy, 15.2 K with 0.10 and 9.1 K with 0.16. McMillan's formula gives 12.7 K, and Allen and Dynes's 13.3 K.", "The anisotropic equations, which let the gap vary over the Fermi surface as it can in a clean crystal, and follow the density of states away from the Fermi level, give 12.8 K. At a quarter of that temperature, the middle 90% of the states at the Fermi level have gaps of 1.71 to 2.43 meV, a spread of 36% of their mean.", "The coupling makes the electrons 1 + λ = 1.81 times as heavy, and with that their heat capacity over the temperature is γ = 25.94 mJ/(mol K²) per formula unit. The bands alone give a plasma energy of E = 2.4 eV and a Fermi speed of v = 0.17 × 10⁶ m/s, in the mean over directions. Without defects, the London penetration depth is then ħc√(1 + λ)/E = 110 nm. Mitrović's fit gives a superconducting gap of Δ = 1.89 meV for the isotropic transition, and so a coherence length of ħv/(πΔ(1 + λ)) = 10.6 nm.", "With an eighth of the points on the mesh for the Fermi surface, λ comes out 1% lower, and the transition 0.4 K lower. The density of states on the mesh for the Fermi surface is 7% above the converged one, so λ is probably about as much too high. The figure that is given for the states at the Fermi level is the converged one, and not the mesh's. The phonons' own mesh wasn't refined.", "The Fermi level lies on a narrow peak, where the density of states is 38% above its mean over about 0.2 eV either way. The smeared phonons don't feel that peak, and scattering would wash it out, so λ may be too high. Spin fluctuations are left out, and if they are strong here they would lower the transition, or remove it.", "The remaining notes are on the crystal's structure and ground state.", "The magnetic order is undecided, since the lowest states are too close to rank with confidence. DFT often gives a metal weak moments that the real one lacks, so this one's may not be real."]}, "run_times": {"this_property": ["r²SCAN single point (21 atoms, 63 k-points): 28 s on 4 vCPUs (Intel Xeon).", "r²SCAN single point (21 atoms, 432 k-points): 17 s on 16 vCPUs (AMD EPYC).", "r²SCAN relaxation (21 atoms, 192 k-points, 3 steps): 15 s on 16 vCPUs (AMD EPYC).", "r²SCAN DFPT electron–phonon coupling with its ground state, Boltzmann resistivity and Eliashberg equations (21 atoms, 432 k-points, 16-point q-mesh, 5,488-point fine k- and q-mesh): 91 min on 60 vCPUs (Intel Xeon).", "Together these used 91 vCPU-hours."]}}